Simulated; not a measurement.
{"formula": "Nd2Zr2O7", "space_group": "Fd-3m", "property": "the electronic and static permittivities, Born charges and optical vibrations at Γ", "method": {"name": "the dielectric response, starting from the crystal as relaxed in r²SCANh", "program": "our DFT code", "run_in": "r²SCANh", "by_quantity": ["birefringence: r²SCANh, of the electrons alone, at long wavelengths; in size", "refractive index: r²SCANh, of the electrons alone, at long wavelengths"], "in_general": "Perturbation theory gives the electronic permittivity and, except in most magnets, the Born charges. Where it can't take the ground state's functional, another stands in. Harmonic vibrations give the ions' part. Against measurements, r²SCAN's electronic permittivity was typically 5% off (HSE06's 2%), at worst 31% high or 66% low, and the top frequency 3%. Across 120 crystals, r²SCAN's static permittivity was typically 4% off below 20, and 21% above. Our DFT code gives the electrons' response and force constants. A repeat uses VASP. Our own scripts take slopes where runs give only forces or Berry phases, impose symmetry and sum rules, find the modes, and apply Gonze and Lee's formulas.", "caveats": ["Our DFT code calculated the response to a field and the vibrations at Γ by perturbation theory in r²SCANh, for the relaxed crystal. The force constants come from a coarser k-mesh than usual, and are corrected by the change that r²SCAN shows between the two. The field's k-mesh was a little too coarse. So the response is corrected by two thirds of the change that r²SCAN shows from that mesh to a converged one, since HSE06's electronic permittivity changed by about that share in our tests.", "Our PAW files hold the 4f electrons of Nd in the core, as those of a trivalent ion, so its 4f moments and levels are left out unless a method treats that shell by name."]}, "values": {"electronic_permittivity": 4.22, "static_permittivity": 31.2, "refractive_index": 2.055, "birefringence": 0, "lowest_optical_vibration_at_Γ_in_cm⁻¹": 47, "highest_vibration_at_Γ_without_the_longitudinal_shift_in_cm⁻¹": 762, "highest_vibration_at_Γ_with_the_longitudinal_shift_in_cm⁻¹": 762}, "structure": {"origin_choice": 2, "cell": {"a": 10.691}, "sites": [["Nd", "16c", 0, 0, 0], ["Zr", "16d", 0.5, 0.5, 0.5], ["O", "8a", 0.125, 0.125, 0.125], ["O", "48f", 0.4158, 0.125, 0.125]], "relaxed_in": "r²SCANh", "starting_structure": "a measured one from the Crystallography Open Database"}, "notes_on_the_results": {"notes": ["Our DFT code calculated the response to a field and the vibrations at Γ by perturbation theory in r²SCANh, for the relaxed crystal. The force constants come from a coarser k-mesh than usual, and are corrected by the change that r²SCAN shows between the two. The field's k-mesh was a little too coarse. So the response is corrected by two thirds of the change that r²SCAN shows from that mesh to a converged one, since HSE06's electronic permittivity changed by about that share in our tests. Uncorrected, its mean is 4.15.", "Electronic permittivity ε∞, with the ions held: 4.22. Well below the gap and above the vibrations, the mean gives a refractive index of 2.055.", "Born charges in e, as means over directions: Nd +4.07, Zr +5.56 (principal values +4.87, +5.90 and +5.90), O1 −2.78, O2 −2.75 (principal values −3.88, −2.43 and −1.92).", "Static permittivity, with the ions free and the cell held: 31.2. Of the 27.0 that the ions add to the mean, 8.04 comes from the vibration at 196 cm⁻¹ (kinetic energy 50% Zr and 42% O), 7.28 from that at 332 cm⁻¹ (51% Zr and 40% O) and 6.39 from that at 126 cm⁻¹ (80% Nd and 12% O). The lowest vibration that adds 0.1 or more is at 96 cm⁻¹ (44% Nd, 43% Zr and 13% O), and adds 4.36. The polar vibrations' mean frequency, weighted by what each adds and taken over inverse squares, is 153 cm⁻¹.", "Optical vibrations at Γ, without the longitudinal shift, run from 47 to 762 cm⁻¹, and number 63. The lowest one's kinetic energy is 99% Nd, and the highest one's 100% O. With the field that a long polar wave brings, the polar vibrations reach 678 cm⁻¹ at most, so the highest frequency is still the 762 of one that isn't polar."]}, "run_times": {"this_calculation": ["Our DFT code, r²SCANh DFPT Γ-point phonons with their ground state (22 atoms, 16 k-points): 12 min on 16 vCPUs (AMD EPYC).", "Our DFT code, r²SCAN DFPT Γ-point phonons with their ground state, 2 runs (22 atoms): 44 s (16 k-points) and 59 s (3×3×3 k-mesh) on 16 vCPUs (AMD EPYC).", "Our DFT code, r²SCANh single point (22 atoms, 2×2×2 k-mesh): 36 s on 16 vCPUs (Intel Xeon).", "Our DFT code, r²SCANh DFPT permittivity and Born charges with their ground state (22 atoms, 2×2×2 k-mesh): 82 s on 16 vCPUs (Intel Xeon).", "Our DFT code, r²SCAN DFPT permittivity and Born charges with their ground state (22 atoms, 2×2×2 k-mesh): 39 s on 4 vCPUs (AMD EPYC).", "Our DFT code, r²SCAN DFPT permittivity and Born charges with their ground state (22 atoms, 3×3×3 k-mesh, 4×4×4 k-mesh for the field's response in a reduced basis): 74 s on 16 vCPUs (AMD EPYC).", "Together these used 4.6 vCPU-hours."]}}